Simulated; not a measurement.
{"formula": "CaLa2YS4", "space_group": "P2/m", "property": "orbital make-up of the electronic states", "method": {"name": "r²SCAN, with Löwdin's projections of the states", "program": "our DFT code", "known_error": "In our tests on 61 crystals, our DFT code and VASP agreed within 0.05 eV on a centre and 1 point on a share nine times in ten, but another choice of orbitals often changes a share by 10 to 60% of itself, and typically moves a centre by 0.1 eV, or by 0.3 for an early metal's d and 0.7 for a metal's p."}, "notes": ["Our DFT code projects the states on free atoms' orbitals, made orthogonal by Löwdin's method, and our own script averages over energy, so counts and shares are approximate.", "A shell's centre is the mean energy of the middle 80% of its filled states, over all its element's atoms, and its marks are the means around their 10% and 90% points. Its count includes its share of the bonds, so a formally empty shell has one too.", "Energies are from the Fermi level, and states are counted down to −12 eV, or −17 for La 5d, Y 4d and S 3p. A shell may have gaps between its marks, so its centre is a mean and needn't be a level. Weight in a distant band can pull a mark far out, and the centre too.", "Densities of states are of both spins, and are converged to about 5%, except beside narrow peaks and in dips. Those at the Fermi level are averaged over about 0.1 eV, so beside a steep edge they take in its tail.", "The rest of the states lies in shells that aren't named, such as most elements' outer s, or in no orbital, as between the atoms. Most metals' empty p shells aren't projected on, so their neighbours' counts and shares take in part of that weight.", "The empty d shell of Ca is projected on for the shares, and not for the counts.", "The d shells of Ca, La and Y are wide enough to take in part of the neighbours' states, so their weight in the filled states and at the Fermi level can be too high.", "The f shell of La is empty in the free atom, so its count is mixed in from other states, and its weight in the filled states and at the Fermi level depends much on the projection."], "structure": {"cell": {"a": 7.001, "b": 4.036, "c": 7.096, "beta": 109.12}, "sites": [["Ca", "1a", 0, 0, 0], ["La", "1f", 0, 0.5, 0.5], ["La", "1g", 0.5, 0, 0.5], ["Y", "1e", 0.5, 0.5, 0], ["S", "2m", 0.2585, 0, 0.7697], ["S", "2n", 0.2471, 0.5, 0.2325]], "relaxed_in": "r²SCAN", "starting_structure": "a calculated one from the Alexandria database"}, "values": {"filled_shells": {"La 5d": {"electrons_per_atom": 2.2, "centre_eV": null, "lower_mark_eV": null, "upper_mark_eV": -0.3}, "La 4f": {"electrons_per_atom": 0.2, "centre_eV": -2.72, "lower_mark_eV": -5.2, "upper_mark_eV": -0.1}, "Y 4d": {"electrons_per_atom": 2.0, "centre_eV": null, "lower_mark_eV": null, "upper_mark_eV": -0.4}, "S 3p": {"electrons_per_atom": 4.7, "centre_eV": -4.8, "lower_mark_eV": -5.8, "upper_mark_eV": -4.0}}, "states_at_the_fermi_level_per_eV_per_atom": 0.43, "mean_states_per_eV_per_atom_in_ranges_from_the_fermi_level": {"−1.5 to 0 eV": 0.24, "−0.3 to 0 eV": 0.35, "0 to 0.3 eV": 0.5, "0 to 1.5 eV": 0.82}, "shares_at_the_fermi_level_percent": {"La 5d": 53, "Y 4d": 17, "La 4f": 11, "S 3p": 8, "Ca 3d": 6, "the rest": 6}, "states_at_the_fermi_level_per_eV_per_atom_of_its_element": {"Ca 3d": 0.2, "La 5d": 0.91, "La 4f": 0.18, "Y 4d": 0.58, "S 3p": 0.065}}, "ground_state": {"method": "r²SCAN", "program": "our DFT code", "energy_above_hull_meV_per_atom": 30, "magnetic_order": "none"}, "notes_on_the_results": {"notes": ["Part of La 5d lies far down, among the s bands, which pull its lower mark down to −10.3 eV, and can pull its centre too, which comes out at −3.50 eV, so neither is given as a value.", "Part of Y 4d lies far down, among the s bands, which pull its lower mark down to −11.1 eV, and can pull its centre too, which comes out at −4.12 eV, so neither is given as a value.", "Within 1.5 eV of the Fermi level the density of states, per eV and atom and averaged over about 0.1 eV, is highest (2.64) at the upper end of that range. Within 1.5 eV of the Fermi level it is lowest (0.076) at the lower end of that range."]}, "run_times": {"this_property": ["Our DFT code, r²SCAN single point with density of states, 2 runs (8 atoms, 324 k-points, 1,600-point k-mesh for the density of states): 26 to 33 s each on 16 vCPUs (AMD EPYC).", "Of these, the runs added for the analysis of the shells (methods run: r²SCAN) used 6.9 vCPU-minutes.", "Of these, the runs added for the analysis of the Fermi level (methods run: r²SCAN) used 8.8 vCPU-minutes.", "A calculation may also rest on runs that weren't added for it."]}}